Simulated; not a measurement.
{"formula": "ZrRuTe", "space_group": "F-43m", "property": "orbital make-up of the electronic states", "method": {"name": "r²SCAN, with Löwdin's projections of the states", "program": "our DFT code", "known_error": "In our tests on 61 crystals, our DFT code and VASP agreed within 0.05 eV on a centre and 1 point on a share nine times in ten, but another choice of orbitals often changes a share by 10 to 60% of itself, and typically moves a centre by 0.1 eV, or by 0.3 for an early metal's d and 0.7 for a metal's p."}, "notes": ["Our DFT code projects the states on free atoms' orbitals, made orthogonal by Löwdin's method, and our own script averages over energy, so counts and shares are approximate.", "A shell's centre is the mean energy of the middle 80% of its filled states, over all its element's atoms, and its marks are the means around their 10% and 90% points. Its count includes its share of the bonds, so a formally empty shell has one too.", "Energies are from the valence-band top, and states are counted down to −12 eV, or −17 for Zr 4d, Te 5s and Te 5p. A shell may have gaps between its marks, so its centre is a mean and needn't be a level. Weight in a distant band can pull a mark far out, and the centre too.", "The shares of the highest filled and the lowest empty state are means over any states that are degenerate with them. Those within 0.3 eV can differ, since a flatter band nearby can outweigh that state.", "The rest of the states lies in shells that aren't named, such as most elements' outer s, or in no orbital, as between the atoms. At the lowest empty state it is so large that the named shells are a poor description. Most metals' empty p shells aren't projected on, so their neighbours' counts and shares take in part of that weight.", "These states are calculated without spin–orbit coupling, which would split Te 5p.", "The remaining notes are on the crystal's structure and ground state.", "The gap in r²SCAN is typically 20 to 30% too narrow, by our tests."], "values": {"filled_shells": {"Zr 4d": {"electrons_per_atom": 3.0, "centre_eV": -1.95, "lower_mark_eV": -5.8, "upper_mark_eV": -0.4}, "Ru 4d": {"electrons_per_atom": 7.6, "centre_eV": -1.84, "lower_mark_eV": -4.5, "upper_mark_eV": -0.7}, "Te 5s": {"electrons_per_atom": 1.6, "centre_eV": -12.43, "lower_mark_eV": -12.7, "upper_mark_eV": -10.1}, "Te 5p": {"electrons_per_atom": 4.1, "centre_eV": -4.46, "lower_mark_eV": -5.7, "upper_mark_eV": -1.2}}, "shares_within_0.3_eV_of_the_valence_band_top_percent": {"Ru 4d": 40, "Zr 4d": 40, "Te 5p": 13, "the rest": 7}, "shares_within_0.3_eV_of_the_conduction_band_bottom_percent": {"Zr 4d": 51, "Te 5s": 15, "Ru 4d": 9, "Te 5p": 2, "the rest": 23}, "shares_of_the_highest_filled_state_percent": {"Ru 4d": 61, "Zr 4d": 17, "Te 5p": 14, "the rest": 8}, "shares_of_the_lowest_empty_state_percent": {"Te 5s": 44, "the rest": 56}}, "structure": {"cell": {"a": 6.292}, "sites": [["Zr", "4a", 0, 0, 0], ["Ru", "4c", 0.25, 0.25, 0.25], ["Te", "4b", 0.5, 0.5, 0.5]], "relaxed_in": "r²SCAN", "starting_structure": "a calculated one from the Open Quantum Materials Database"}, "ground_state": {"method": "r²SCAN", "program": "our DFT code", "energy_above_hull_meV_per_atom": 0, "magnetic_order": "none"}, "run_times": {"this_property": ["Our DFT code, r²SCAN single point with density of states (3 atoms, 7×7×7 k-mesh, 15×15×15 k-mesh for the density of states): 7 s on 4 vCPUs (AMD EPYC)."]}}